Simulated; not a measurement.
{"formula": "Na4ReO5", "space_group": "P-1", "property": "effective masses", "method": {"name": "r²SCAN without spin–orbit coupling or phonons, as the bare bands' conductivity masses, averaged over each edge's carriers at 300 K", "program": "The DFT code and BoltzTraP2 26.3.1"}, "notes": ["A carrier's mass is the harmonic mean over directions.", "The distance to the next band is the least at one k-point, among the states within 0.1 eV of the edge.", "A density-of-states mass is that of one band with both spins which would hold as many carriers.", "Spin–orbit coupling on its heavy atoms can change the masses markedly.", "The moments are held in their order, which a real crystal may have lost at 300 K. Another order, even of nearly the same energy, can halve or double a heavy mass.", "Coordinates of k are in the reciprocal axes of the conventional cell.", "The remaining notes are on the crystal's structure and ground state.", "The magnetic orders were compared without spin–orbit coupling, which is strong on Re, and can change which is lowest.", "r²SCAN can choose the wrong magnetic order, or give one to a crystal that really has none."], "caution": "Some of these results are doubtful; see the notes after them.", "values": {"electron_mass_mₑ": 8.1, "electron_masses_by_direction_mₑ": {"at 5° from [10−1]": 4.1, "at 16° from [111]": 12, "at 19° from [1−10]": 22}, "electron_density_of_states_mass_mₑ": 7.0, "effective_density_of_conduction_states_at_300_K_per_cm3": 4.6e+20, "conduction_bottom_at": "near k = (−0.14, 0.39, 0.31)", "distance_to_the_next_conduction_band_of_its_spin_eV": 0.06, "distance_to_the_conduction_bottom_of_the_other_spin_eV": 0.32, "hole_mass_mₑ": 19, "hole_masses_by_direction_mₑ": {"at 9° from [011]": 11, "at 17° from [1−11]": 27, "at 13° from [110]": 32}, "hole_density_of_states_mass_mₑ": 11, "effective_density_of_valence_states_at_300_K_per_cm3": 8.7e+20, "valence_top_at": "near k = (0.31, 0.14, 0.25)", "distance_to_the_next_valence_band_of_its_spin_eV": 0.17, "distance_to_the_valence_top_of_the_other_spin_eV": 2.56}, "structure": {"cell": {"a": 5.597, "b": 5.622, "c": 8.457, "alpha": 109.07, "beta": 101.81, "gamma": 101.42}, "sites": [["Na", "1a", 0, 0, 0], ["Na", "1f", 0.5, 0, 0.5], ["Na", "2i", 0.0916, 0.2003, 0.7018], ["Na", "2i", 0.2008, 0.4003, 0.4016], ["Na", "2i", 0.2994, 0.5777, 0.0959], ["Re", "2i", 0.3977, 0.8013, 0.7966], ["O", "2i", 0.1154, 0.6405, 0.8482], ["O", "2i", 0.1895, 0.8127, 0.5913], ["O", "2i", 0.3107, 0.0163, 0.2339], ["O", "2i", 0.3779, 0.1615, 0.9619], ["O", "2i", 0.4412, 0.4705, 0.6778]], "relaxed_in": "r²SCAN", "starting_structure": "a calculated one from the Open Quantum Materials Database"}, "ground_state": {"method": "r²SCAN", "program": "dft", "energy_above_hull_meV_per_atom": 24, "magnetic_order": "ferromagnetic"}, "notes_on_the_results": {"notes": ["HSE06 puts the valence top near k = (−0.26, 0.21, 0.4), so the holes' masses may differ from these.", "The gap of these bands, 0.47 eV, is well under HSE06's, 1.69, but HSE06 can overstate the gaps of such compounds, so either may be the nearer.", "The real crystal may be a metal, without these band edges.", "The remaining notes are on the crystal's structure and ground state.", "Without a U, the gap in r²SCAN of a compound with moments on an open d shell can be several times too narrow."], "on_the_method": {"known_error": "We have no test on magnets or on bands as narrow as its electrons' and holes', whose masses depend strongly on the functional, and whose real carriers often hop as small polarons."}}, "run_times": {"this_property": ["r²SCAN single point with band energies, 6 runs (20 atoms, 196 k-points, spin-polarised): from 25 s (bands at 48 k-points) to 83 s (bands at 320 k-points) on 16 vCPUs (Intel Xeon), summing to 4.7 min.", "BoltzTraP2, band interpolation and Boltzmann transport (20 atoms, 8 bands, 426 irreducible k-points): 10 s on 4 vCPUs (AMD EPYC).", "Together these used 76 vCPU-minutes."]}}